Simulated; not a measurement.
{"formula": "C12H9Cl5FeN3P3", "space_group": "P2_1/m", "property": "spin–orbit splittings at the band edges", "method": {"name": "r²SCAN with spin–orbit coupling", "program": "dft", "known_error": "In our tests on 11 semiconductors with no atom heavier than tellurium, r²SCAN's split-off energies were typically 5% under the measured ones (in Carrier and Wei, arXiv:cond-mat/0403409), while its gaps are usually too narrow, and its spin splittings have had only one test against measurement (Sakano et al., arXiv:1205.3005)."}, "notes": ["The bands, and so the gap, were made self-consistent with spin–orbit coupling, with no atom moved.", "The crystal has an inversion, which with time reversal keeps every level twofold, so no band's spins are split.", "Coordinates of k are in the reciprocal axes of the conventional cell.", "The remaining notes are on the crystal's structure and ground state.", "In a crystal of molecules, the gap in r²SCAN+rVV10 was typically 35 to 45% narrower than by G₀W₀ in our tests."], "caution": "Some of these results are doubtful; see the notes after them.", "values": {"r²SCAN_gap_without_the_coupling_eV": 2.37, "r²SCAN_gap_with_the_coupling_eV": 2.35, "valence_top_at": "Γ", "conduction_bottom_at": "zone-boundary point k = (0, 0, 0.5)", "valence_spin_splitting_meV": 0, "valence_spin_splitting_coefficient_α_eV_Å": 0, "conduction_spin_splitting_meV": 0, "conduction_spin_splitting_coefficient_α_eV_Å": 0}, "structure": {"cell": {"a": 8.073, "b": 8.975, "c": 13.247, "beta": 106.02}, "sites": [["Fe", "2e", 0.1476, 0.25, 0.4278], ["C", "2e", 0.3137, 0.25, 0.5762], ["C", "2e", 0.8125, 0.25, 0.6101], ["C", "2e", 0.855, 0.25, 0.5286], ["C", "2e", 0.9003, 0.25, 0.4343], ["C", "4f", 0.0112, 0.6706, 0.709], ["C", "4f", 0.0627, 0.6199, 0.6205], ["C", "4f", 0.3395, 0.1215, 0.5191], ["C", "4f", 0.3819, 0.1706, 0.4268], ["P", "2e", 0.8132, 0.25, 0.7388], ["P", "4f", 0.3764, 0.5967, 0.15], ["N", "2e", 0.5563, 0.25, 0.8833], ["N", "4f", 0.2638, 0.5987, 0.2305], ["H", "2e", 0.2746, 0.25, 0.648], ["H", "4f", 0.0295, 0.1, 0.2363], ["H", "4f", 0.0736, 0.5056, 0.5977], ["H", "4f", 0.3266, 0.0069, 0.5402], ["H", "4f", 0.4008, 0.0993, 0.3655], ["Cl", "2e", 0.0733, 0.25, 0.8138], ["Cl", "4f", 0.2491, 0.0149, 0.02], ["Cl", "4f", 0.4202, 0.5365, 0.792]], "relaxed_in": "r²SCAN+rVV10", "starting_structure": "a measured one from the Crystallography Open Database"}, "ground_state": {"method": "r²SCAN+rVV10", "program": "dft", "energy_above_hull_meV_per_atom": 311, "magnetic_order": "none"}, "notes_on_the_results": {"notes": ["Without the coupling, the valence edge at Γ has three levels within 52 meV. With it, the second pair of levels there lies 20 meV lower than the first, and the third 108 meV lower. The closest fit to one threefold level has a split-off energy of 91 meV. That doesn't count as a value, since without the coupling another level lies only 20 meV beyond them, and may be among those pairs.", "Without the coupling, the conduction edge isn't a threefold level that lies clear of the other bands, so it gets no split-off energy."]}, "run_times": {"this_property": ["r²SCAN single point, 2 runs (66 atoms): 8 s (12 k-points) and 21 s (54 k-points) on 16 vCPUs (AMD EPYC).", "r²SCAN single point with band energies, 2 runs (66 atoms, 12 k-points): 7 s (bands at 10 k-points) and 25 s (bands at 50 k-points) on 16 vCPUs (AMD EPYC).", "r²SCAN+SOC single point with band energies (66 atoms, 12 k-points, with a search for the band edges over many further k-points): 50 s on 16 vCPUs (Intel Xeon).", "Together these used 30 vCPU-minutes."]}}